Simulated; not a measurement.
{"formula": "CaSnO3", "space_group": "P2_1/c", "property": "dielectric response", "method": {"name": "r²SCAN perturbation theory, at 0 K", "program": "dft", "known_error": "In our tests against measurements, in r²SCAN, electronic permittivities of main-group and closed-shell compounds were typically 4% too high (65 crystals), and static ones under 20 were 4% off (85, mostly measured at room temperature)."}, "notes": ["The indices and the reflectance, at normal incidence, hold well below the gap and above the vibrations, and the polarisability is by Clausius and Mossotti's relation. A single permittivity is a mean over directions, and the single index and the reflectance follow from the mean electronic permittivity. The principal indices are listed lowest first, and the birefringence is their spread.", "Tensors have x along a and y in the plane of a and b, and a Born tensor is that of the atom at its site's listed position, with a row for each direction of the field. An element's sites are numbered in the structure's order.", "The listed frequencies are harmonic, at Γ and transverse, with each degenerate set given once. Stability away from Γ wasn't calculated.", "The values leave out spin–orbit coupling.", "The remaining notes are on the crystal's structure and ground state.", "The gap in r²SCAN is typically 20 to 30% too narrow, by our tests."], "caution": "Some of these results are doubtful; see the notes after them.", "structure": {"cell": {"a": 6.433, "b": 5.499, "c": 7.324, "beta": 95.78}, "sites": [["Ca", "4e", 0.1122, 0.2317, 0.1638], ["Sn", "4e", 0.406, 0.7376, 0.0757], ["O", "4e", 0.1118, 0.68, 0.6114], ["O", "4e", 0.3054, 0.0868, 0.4498], ["O", "4e", 0.4322, 0.5606, 0.3319]], "relaxed_in": "r²SCAN", "starting_structure": "a calculated one from the Alexandria database"}, "values": {"static_permittivity": 13.8, "electronic_permittivity": 3.77, "ionic_permittivity": 9.99, "refractive_index": 1.94, "principal_refractive_indices": [1.914, 1.945, 1.966], "birefringence": 0.052, "reflectance_below_the_gap": 0.102, "electronic_polarisability_Å3_per_formula_unit": 7.39, "static_permittivity_tensor": [[15.2, 0, 3.1], [0, 13.1, 0], [3.1, 0, 13.0]], "electronic_permittivity_tensor": [[3.72, 0, -0.06], [0, 3.86, 0], [-0.06, 0, 3.73]], "born_charges_e": [{"site": "Ca", "mean": 2.47, "tensor": [[2.59, -0.09, 0.01], [0.02, 2.31, -0.09], [0.07, 0.01, 2.5]]}, {"site": "Sn", "mean": 3.95, "tensor": [[3.48, -0.04, -0.18], [0.06, 4.3, -0.13], [-0.2, -0.13, 4.07]]}, {"site": "O1", "mean": -2.12, "tensor": [[-2.49, -0.14, 0.1], [-0.15, -1.97, 0.03], [0.04, 0.04, -1.9]]}, {"site": "O2", "mean": -2.07, "tensor": [[-2.05, 0.1, 0.07], [0, -2.18, 0.21], [0.08, 0.27, -1.98]]}, {"site": "O3", "mean": -2.23, "tensor": [[-1.54, 0.28, 0.01], [0.33, -2.46, 0.09], [0.02, 0.23, -2.7]]}], "infrared_active_frequencies_cm-1": [92, 116, 147, 148, 164, 172, 215, 235, 236, 275, 298, 321, 328, 340, 340, 355, 407, 435, 462, 476, 493, 513, 518, 569, 578, 624, 631], "permittivity_that_each_adds": [0.54, 1.4, 0.32, 0.04, 1.81, 0.01, 0.0, 0.07, 0.04, 0.01, 0.67, 1.84, 1.35, 0.08, 0.11, 0.19, 0.0, 0.41, 0.26, 0.02, 0.4, 0.01, 0.08, 0.22, 0.04, 0.0, 0.05], "other_optical_frequencies_cm-1": [91, 118, 149, 156, 168, 183, 204, 223, 234, 236, 242, 266, 268, 305, 312, 314, 337, 358, 387, 396, 419, 455, 492, 511, 576, 583, 606, 628, 654, 685], "highest_polar_longitudinal_frequency_cm-1": 701}, "measured": ["Measured on CaSnO3 (Pnma): static permittivity 14 (ceramic).", "Measured on CaSnO3 (perovskite, Pnma): static permittivity 14 (ceramic, 293 K, at 1 MHz)."], "ground_state": {"method": "r²SCAN", "program": "dft", "energy_above_hull_meV_per_atom": 52, "magnetic_order": "none"}, "notes_on_the_results": {"notes": ["The k-mesh may be coarse for the vibrations. It wasn't refined further, since a small error in their forces would change the static permittivity by under 4%.", "Of the 9.99 that the ions add to the mean permittivity, 1.84 comes from the vibration at 321 cm⁻¹ (kinetic energy 79% O and 14% Sn), 1.81 from that at 164 cm⁻¹ (45% Ca, 29% O and 26% Sn) and 1.40 from that at 116 cm⁻¹ (48% Sn, 27% O and 25% Ca). The lowest vibration that adds 0.1 or more is at 92 cm⁻¹ (56% O and 35% Ca), and adds 0.54. The polar vibrations' mean frequency, weighted by what each adds and taken over inverse squares, is 182 cm⁻¹.", "The lowest optical vibration's kinetic energy is 53% O and 43% Ca, and the highest one's 97% O.", "The structure's symmetry forbids piezoelectricity.", "The remaining notes are on the crystal's structure and ground state.", "The crystal lies 52 meV per atom above another structure of this formula, a measured one (COD 9015404) in space group Pnma."]}, "run_times": {"this_property": ["r²SCAN DFPT Γ-point phonons, permittivity and Born charges with their ground state (20 atoms, 36 k-points, further k-points of its own for the field's response): 57 s on 16 vCPUs (Intel Xeon)."]}}